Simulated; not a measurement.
{"material": "amorphous SiO₂/largely crystalline HfO₂ with an oxide layer of 75% Ti and 25% Pr", "family": "dipole layers between amorphous silica and largely crystalline hafnia", "design": {"dopant": "Ti", "codopant": "Pr", "share": 25}, "added_cations_1e14_per_cm2": {"Pr": 1.81, "Ti": 5.44}, "method": "Learned potentials made this structure. NEP89 quenched the two films, and PET-MAD relaxed them, and then, with every mass set to 25 u, melted the middle of the stack at 5000 K, held it at 3200 K for 4.5 ps, cooled it to 1400 K in 9 ps and then to 100 K, and relaxed it. r²SCAN in our DFT code at 500 eV (PAW, Γ point, dipole correction) then relaxed it for up to 12 steps, towards 0.12 eV/Å. Atoms tagged 0 stayed where the potentials put them, and those tagged 2 moved as one body. The undoped stacks' and crystalline oxides' values were calculated beforehand in our DFT code, with the same PAW files. A threshold shift is the vacuum step of a blank, which is the same stack with a layer of HfO₂, less this stack's. The learned potential is poor for open 4f shells, so it melted La in place of Pr, and only the DFT relaxation tells the two apart. There Pr is trivalent, with its 4f electrons held in the core, so their levels are left out of the gap.", "check_against_measurements": "This method missed its check: for six elements, differences between mean shifts were 0.32 V off, where 0.25 was allowed and predicting no change gives 0.44. That supports a large change's direction, and not its size. The other quantities are unchecked. No measured shift was compared for Pr. Measured with Ti alone, in other stacks: about +0.25 V for 1 nm of its oxide (Maeng et al., Applied Physics Letters 96, 082905, 2010).", "limits": "There is no silicon channel, gate metal or fixed charge, and the layer was put at the interface by hand. The potentials have no explicit long-range electrostatics. PET-MAD's energies favour large dipoles more than r²SCAN's do, so it probably exaggerates differences between layers. The slab's free faces can set its gap. The melt's height is fixed by an assumed volume for each oxide, which the added thickness mostly repeats.", "note": "This is one small glass. Its step scatters from glass to glass by 0.6 to 1.2 V, depending on the layer, so only the mean of many is a prediction. A state's shares are as our DFT code divides it among the atoms, and another division would give other shares.", "caution": "Some of these results are doubtful; see the notes after them.", "zero_of_the_shifts": "The blank only adds HfO₂ to HfO₂, which should shift nothing, yet its vacuum step lies 0.26 ± 0.05 V from that of the stack with no layer, for an unknown cause. So the zero of these shifts is unsure by about that much, and those from the blank were mostly more negative than the measured ones. This layer's mean shift is negative from the blank and positive from the stack with no layer, so the calculation doesn't show which way it moves a threshold.", "threshold_shift_of_all_cells_V": {"mean": -0.144, "standard_error": 0.068, "cells": 127, "mean_from_the_stack_with_no_layer": 0.122}, "r2SCAN": {"vacuum_step_hafnia_less_silica_eV": -1.477, "slab_gap_eV": 2.729, "highest_filled_state_shares": {"Si": 0.0, "O": 0.95, "Hf": 0.05, "Ti": 0.0, "Pr": 0.0}, "lowest_empty_state_shares": {"Si": 0.0, "O": 0.21, "Hf": 0.03, "Ti": 0.76, "Pr": 0.0}, "threshold_shift_V": 0.084, "largest_force_left_eV_per_angstrom": 0.091, "dopants": {"Pr": {"effective_coordination_number": 6.06, "oxygen_bond_angstrom": 2.481, "share_of_its_oxygens_on_Si": 0.5, "share_of_its_oxygens_on_Hf": 0.75}, "Ti": {"effective_coordination_number": 4.24, "oxygen_bond_angstrom": 1.859, "share_of_its_oxygens_on_Si": 0.28, "share_of_its_oxygens_on_Hf": 0.72}}, "Si_O_Si_bridges": 41, "oxygens_on_one_Si": 14, "O_O_bonds": 0}, "structure_from_the_learned_potentials": {"cell_angstrom": [10.5, 10.5, 29.0], "elements": "Si O O O O O O O O O Si Si O Si O O O O O Si O O Si Si Si O O Si O O O O O Si Si Si Si O O O Si O Si O O Si O Si O O O O O O O Si Si O O Si O Si Si O O Si O O O O O Si Hf Hf O Hf Hf O O O Hf O Hf O O O O O O O O O O O Hf Hf O O O O O O O O O O O Hf O O O Hf O Hf Hf O Hf O O Hf O Hf Hf O O Hf O O Hf O O Hf Hf O Hf O O O Hf O Hf O O Hf O O O O Ti O Pr O O O O O O Ti O Ti Ti Ti Ti O O Pr O", "tags": "01001000000011111010000110011010001111010101011010101011001001100001111011121212221222222221112211222112122112121211121212221112211121211112122111111111111111111111111", "positions_angstrom": [[1.001, 0.464, 6.276], [0.718, 9.388, 10.083], [0.733, 9.462, 5.65], [10.414, 1.648, 5.935], [1.725, 8.49, 12.389], [9.079, 9.995, 8.613], [3.467, 5.588, 7.488], [7.79, 6.24, 5.288], [2.524, 7.428, 5.663], [0.857, 7.606, 7.601], [3.625, 1.691, 6.74], [9.263, 5.832, 5.871], [9.051, 2.059, 12.395], [4.636, 8.012, 10.628], [6.462, 1.17, 12.277], [6.974, 3.666, 12.546], [7.672, 8.8, 13.261], [1.061, 4.887, 7.838], [10.39, 10.423, 12.381], [0.24, 6.236, 8.231], [2.949, 3.075, 7.227], [9.174, 3.035, 7.968], [0.988, 7.881, 5.999], [9.012, 5.709, 10.684], [3.206, 5.503, 10.876], [4.939, 6.402, 5.34], [7.831, 2.153, 5.91], [10.452, 1.447, 11.798], [10.302, 6.297, 9.81], [4.55, 7.909, 7.42], [4.69, 1.451, 10.375], [6.599, 3.22, 7.968], [0.977, 0.293, 7.882], [2.572, 4.368, 8.101], [7.56, 2.336, 11.823], [0.024, 0.028, 9.155], [7.714, 6.422, 15.8], [7.615, 9.201, 10.547], [10.41, 6.859, 5.278], [5.147, 8.25, 12.111], [3.802, 6.824, 6.455], [7.656, 2.381, 10.213], [9.294, 2.764, 6.344], [8.158, 4.79, 9.665], [5.089, 1.95, 6.072], [8.087, 8.238, 11.79], [2.862, 4.414, 9.703], [7.906, 3.385, 8.945], [9.629, 4.888, 11.957], [3.947, 0.714, 7.973], [3.918, 0.316, 12.777], [9.305, 6.053, 7.495], [10.408, 1.327, 10.161], [6.349, 5.993, 7.45], [4.633, 5.136, 11.571], [4.851, 1.36, 11.972], [7.565, 9.588, 8.944], [6.233, 4.165, 5.513], [9.727, 8.079, 11.884], [6.339, 5.727, 5.843], [6.504, 0.295, 8.718], [4.914, 0.33, 9.197], [0.442, 9.086, 11.642], [2.498, 0.951, 5.828], [7.126, 8.416, 7.925], [6.422, 2.822, 6.381], [9.533, 4.225, 5.618], [7.864, 6.695, 11.311], [5.707, 7.177, 9.722], [4.32, 2.706, 12.785], [4.432, 9.436, 9.842], [5.906, 7.376, 8.155], [1.804, 3.216, 19.63], [5.291, 2.86, 19.55], [4.416, 6.48, 17.861], [8.824, 7.001, 23.293], [6.821, 10.257, 18.056], [1.82, 8.255, 21.709], [3.334, 9.446, 19.907], [1.823, 0.28, 21.903], [3.572, 9.667, 22.192], [5.322, 8.255, 21.71], [6.261, 6.191, 18.7], [0.076, 5.851, 23.716], [3.572, 3.044, 23.664], [8.823, 5.528, 21.907], [0.073, 8.291, 23.665], [5.321, 3.004, 21.707], [7.069, 3.043, 23.663], [7.072, 8.293, 23.668], [3.574, 0.604, 23.717], [3.586, 4.086, 20.055], [0.234, 1.64, 19.706], [3.049, 1.602, 19.29], [3.573, 4.416, 22.192], [0.073, 9.666, 22.195], [6.25, 7.093, 15.494], [3.634, 0.52, 15.424], [0.073, 3.043, 23.661], [7.072, 0.604, 23.722], [1.823, 3.006, 21.707], [7.337, 9.614, 20.066], [0.235, 4.543, 20.023], [3.573, 5.853, 23.719], [2.233, 5.817, 16.202], [8.822, 8.255, 21.71], [5.325, 0.28, 21.903], [1.683, 10.392, 19.288], [2.088, 5.481, 12.061], [5.322, 5.53, 21.904], [6.453, 4.461, 19.785], [7.072, 9.666, 22.197], [10.28, 7.151, 18.584], [1.824, 7.0, 23.291], [4.242, 6.39, 15.755], [4.887, 2.997, 17.65], [3.439, 1.79, 17.073], [8.822, 0.279, 21.908], [1.811, 3.252, 17.615], [5.323, 1.751, 23.291], [6.103, 8.284, 18.318], [8.822, 1.751, 23.292], [5.322, 7.001, 23.293], [7.071, 5.854, 23.717], [8.8, 9.712, 17.887], [2.54, 1.556, 13.867], [8.823, 3.313, 18.756], [0.073, 0.604, 23.718], [1.824, 1.753, 23.29], [8.017, 6.647, 19.57], [0.077, 9.529, 20.107], [4.087, 8.638, 18.184], [7.071, 4.417, 22.192], [7.012, 1.562, 19.295], [0.074, 4.416, 22.191], [3.822, 8.503, 16.105], [7.485, 5.592, 17.239], [4.752, 0.064, 17.822], [8.935, 8.523, 19.54], [1.825, 5.531, 21.9], [9.386, 5.293, 18.722], [3.569, 8.294, 23.662], [8.822, 3.005, 21.708], [0.607, 7.12, 16.77], [1.279, 2.116, 12.385], [0.793, 8.592, 15.442], [2.73, 2.964, 15.346], [3.426, 7.104, 14.049], [5.3, 4.279, 12.988], [0.176, 3.665, 14.72], [5.39, 9.236, 14.142], [1.774, 0.493, 17.334], [7.005, 10.202, 15.966], [8.961, 7.457, 16.06], [0.399, 6.297, 14.184], [4.927, 4.861, 14.631], [1.934, 8.59, 17.785], [8.886, 2.032, 19.866], [1.207, 0.398, 14.744], [9.756, 4.938, 13.78], [1.889, 6.883, 13.205], [2.15, 9.767, 15.966], [1.369, 4.14, 16.058], [10.401, 5.131, 16.99], [3.294, 7.067, 10.434], [9.062, 9.672, 15.141], [8.202, 5.398, 14.633]]}, "structure_after_r2SCAN": {"cell_angstrom": [10.5, 10.5, 29.0], "elements": "Si O O O O O O O O O Si Si O Si O O O O O Si O O Si Si Si O O Si O O O O O Si Si Si Si O O O Si O Si O O Si O Si O O O O O O O Si Si O O Si O Si Si O O Si O O O O O Si Hf Hf O Hf Hf O O O Hf O Hf O O O O O O O O O O O Hf Hf O O O O O O O O O O O Hf O O O Hf O Hf Hf O Hf O O Hf O Hf Hf O O Hf O O Hf O O Hf Hf O Hf O O O Hf O Hf O O Hf O O O O Ti O Pr O O O O O O Ti O Ti Ti Ti Ti O O Pr O", "tags": "01001000000011111010000110011010001111010101011010101011001001100001111011121212221222222221112211222112122112121211121212221112211121211112122111111111111111111111111", "positions_angstrom": [[1.001, 0.464, 6.276], [0.727, 9.356, 10.04], [0.733, 9.462, 5.65], [10.414, 1.648, 5.935], [1.818, 8.497, 12.321], [9.079, 9.995, 8.613], [3.467, 5.588, 7.488], [7.79, 6.24, 5.288], [2.524, 7.428, 5.663], [0.857, 7.606, 7.601], [3.625, 1.691, 6.74], [9.263, 5.832, 5.871], [9.075, 2.017, 12.382], [4.669, 7.991, 10.621], [6.514, 1.084, 12.212], [6.983, 3.612, 12.424], [7.782, 8.781, 13.213], [1.061, 4.887, 7.838], [10.392, 10.368, 12.329], [0.24, 6.236, 8.231], [2.949, 3.075, 7.227], [9.174, 3.035, 7.968], [0.988, 7.881, 5.999], [9.044, 5.658, 10.669], [3.152, 5.532, 10.868], [4.939, 6.402, 5.34], [7.831, 2.153, 5.91], [10.455, 1.398, 11.744], [10.304, 6.296, 9.803], [4.55, 7.909, 7.42], [4.732, 1.477, 10.311], [6.599, 3.22, 7.968], [0.977, 0.293, 7.882], [2.572, 4.368, 8.101], [7.592, 2.27, 11.768], [0.022, 0.004, 9.134], [7.816, 6.316, 15.558], [7.682, 9.16, 10.535], [10.41, 6.859, 5.278], [5.229, 8.19, 12.084], [3.802, 6.824, 6.455], [7.714, 2.325, 10.169], [9.294, 2.764, 6.344], [8.138, 4.787, 9.658], [5.089, 1.95, 6.072], [8.169, 8.188, 11.758], [2.841, 4.421, 9.704], [7.906, 3.385, 8.945], [9.693, 4.759, 11.863], [3.947, 0.714, 7.973], [3.983, 0.204, 12.618], [9.305, 6.053, 7.495], [10.392, 1.3, 10.123], [6.349, 5.993, 7.45], [4.556, 5.118, 11.584], [4.909, 1.296, 11.891], [7.565, 9.588, 8.944], [6.233, 4.165, 5.513], [9.82, 8.005, 11.902], [6.339, 5.727, 5.843], [6.504, 0.295, 8.718], [4.921, 0.316, 9.176], [0.505, 9.039, 11.597], [2.498, 0.951, 5.828], [7.126, 8.416, 7.925], [6.422, 2.822, 6.381], [9.533, 4.225, 5.618], [7.924, 6.642, 11.339], [5.738, 7.154, 9.717], [4.362, 2.613, 12.714], [4.472, 9.426, 9.844], [5.906, 7.376, 8.155], [2.043, 3.117, 19.322], [5.525, 2.674, 19.222], [4.582, 6.375, 17.655], [9.048, 6.813, 22.958], [7.01, 10.132, 17.768], [2.044, 8.067, 21.373], [3.54, 9.313, 19.623], [2.047, 0.092, 21.568], [3.797, 9.479, 21.857], [5.547, 8.067, 21.375], [6.42, 6.071, 18.513], [0.3, 5.663, 23.381], [3.797, 2.856, 23.328], [9.047, 5.34, 21.572], [0.297, 8.103, 23.33], [5.545, 2.816, 21.372], [7.293, 2.855, 23.328], [7.296, 8.105, 23.333], [3.798, 0.416, 23.382], [3.821, 3.964, 19.726], [0.461, 1.484, 19.426], [3.268, 1.484, 18.999], [3.797, 4.228, 21.857], [0.297, 9.478, 21.86], [6.365, 7.001, 15.241], [3.733, 0.333, 15.187], [0.298, 2.855, 23.326], [7.296, 0.416, 23.386], [2.047, 2.818, 21.372], [7.576, 9.485, 19.75], [0.426, 4.375, 19.712], [3.798, 5.665, 23.384], [2.392, 5.626, 16.07], [9.046, 8.067, 21.375], [5.549, 0.092, 21.568], [1.883, 10.271, 19.023], [1.981, 5.575, 11.991], [5.546, 5.342, 21.569], [6.725, 4.27, 19.479], [7.297, 9.478, 21.862], [10.425, 6.954, 18.275], [2.049, 6.812, 22.955], [4.355, 6.25, 15.57], [5.072, 2.851, 17.342], [3.603, 1.655, 16.807], [9.046, 0.091, 21.573], [1.976, 3.087, 17.331], [5.548, 1.563, 22.956], [6.294, 8.164, 18.044], [9.047, 1.563, 22.957], [5.546, 6.813, 22.958], [7.295, 5.666, 23.382], [9.006, 9.559, 17.542], [2.577, 1.378, 13.679], [9.053, 3.106, 18.415], [0.298, 0.416, 23.382], [2.048, 1.565, 22.955], [8.176, 6.52, 19.329], [0.279, 9.365, 19.779], [4.282, 8.502, 17.921], [7.296, 4.229, 21.857], [7.212, 1.414, 18.971], [0.298, 4.228, 21.856], [4.008, 8.376, 15.862], [7.607, 5.514, 17.012], [4.95, -0.071, 17.547], [9.146, 8.365, 19.203], [2.05, 5.343, 21.565], [9.506, 5.115, 18.48], [3.793, 8.106, 23.327], [9.046, 2.817, 21.373], [0.725, 6.871, 16.442], [1.314, 2.045, 12.272], [1.117, 8.257, 15.027], [2.836, 2.798, 15.085], [3.467, 6.897, 13.88], [5.32, 4.2, 12.902], [0.191, 3.316, 14.6], [5.554, 9.232, 14.084], [1.952, 0.372, 17.094], [7.182, 10.187, 15.71], [9.102, 7.323, 15.754], [0.513, 5.909, 14.255], [5.052, 4.674, 14.591], [2.074, 8.477, 17.48], [9.127, 1.845, 19.545], [1.257, 0.213, 14.614], [9.819, 4.652, 13.681], [1.844, 6.909, 13.245], [2.296, 9.578, 15.75], [1.458, 3.958, 15.789], [10.511, 4.918, 16.76], [3.319, 7.074, 10.387], [9.266, 9.574, 14.931], [8.272, 5.21, 14.456]]}, "notes_on_the_results": {"known_limit": "Where our DFT code holds a lanthanide's 4f shell in the core, it uses pslibrary's PAW files with an added f projector. That projector was set by agreement with VASP, so a repeat in VASP isn't wholly independent. "}, "run_times": ["melt and quench of 2 cells with the learned potential PET-MAD, 64 runs (167 atoms): 2,218 to 6,392 s each on 4 vCPUs (AMD EPYC, Intel Xeon).", "r²SCAN relaxation in our DFT code, 128 runs (167 atoms): 130 to 1,013 s each on 16 vCPUs (AMD EPYC, Intel Xeon).", "HSE06 single point in our DFT code, 4 runs (167 atoms): 500 to 757 s each on 16 vCPUs (AMD EPYC)."]}